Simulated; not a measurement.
{"formula": "Ag4ZnIn2", "space_group": "C2/m", "property": "electric field gradients and quadrupole couplings", "method": {"name": "r²SCAN", "program": "dft", "known_error": "In our tests on 74 crystals, 83 quadrupole couplings of various elements lay typically 10% from the measured ones, and within 25% four times in five, though small ones can be far off."}, "notes": ["The gradients are for atoms at rest. Vzz is the tensor's principal value of largest size. A coupling is the size of eQVzz/h, for the isotope's tabulated quadrupole moment Q (Stone, IAEA, INDC(NDS)-0833, 2021). A site's number counts its element's sites in the structure's order.", "Spin–orbit coupling is left out, which can move the gradients at and beside In. In our tests it moved some heavy elements' by next to nothing, and Bi's in Bi₂Se₃ by over half."], "caution": "Some of these results are doubtful; see the notes after them.", "values": {"sites": {"Ag1": {"Vzz_1e21_V_per_m2": -4.5, "asymmetry": 0.6}, "Ag2": {"Vzz_1e21_V_per_m2": 3.64, "asymmetry": 0.18}, "Zn": {"Vzz_1e21_V_per_m2": -5.2, "asymmetry": 0.94, "isotope": "67Zn", "quadrupole_coupling_size_MHz": 15.3, "highest_NQR_line_MHz": 4.09}, "In": {"Vzz_1e21_V_per_m2": 12.0, "asymmetry": 0.52, "Vzz_axis": "at 73° to its shortest bond (to Ag)", "isotope": "115In", "quadrupole_coupling_size_MHz": 223, "highest_NQR_line_MHz": 36.4}}}, "structure": {"cell": {"a": 11.88, "b": 3.045, "c": 7.452, "beta": 93.84}, "sites": [["Ag", "4i", 0.078, 0, 0.3671], ["Ag", "4i", 0.3244, 0, 0.9002], ["Zn", "2a", 0, 0, 0], ["In", "4i", 0.3498, 0, 0.3106]], "relaxed_in": "r²SCAN", "starting_structure": "a calculated one from the Alexandria database"}, "ground_state": {"method": "r²SCAN", "program": "dft", "energy_above_hull_meV_per_atom": 65, "magnetic_order": "none"}, "notes_on_the_results": {"notes": ["By Löwdin's projections, In's p orbital along the axis of Vzz holds 0.75 electrons, and the two across it 0.87 each on average. These counts move charge from anions to cations, so they compare only between sites with like neighbours, and to about 0.03 electron. In our tests an imbalance of under 0.2 electron followed the gradient poorly.", "At Ag1, Ag2 and Zn, a coarser mesh of k-points may change the gradient by up to a quarter, or by 0.04 × 10²¹ V/m² where it is small.", "Where the asymmetry is near 1, Vzz's sign and axis say little."]}, "run_times": {"this_property": ["r²SCAN single point with electric field gradients, 2 runs (7 atoms): 21 s (1,470 k-points) and 26 s (3,240 k-points) on 16 vCPUs (AMD EPYC).", "r²SCAN single point (7 atoms, 768 k-points): 16 s on 16 vCPUs (AMD EPYC).", "Together these used 17 vCPU-minutes."]}}